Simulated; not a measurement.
{"material": "amorphous La₅₀Pb₅₀ oxide", "nominal_atomic_percent": {"La": 22.22, "O": 55.56, "Pb": 22.22}, "how_its_cells_were_made": "The learned potential PET-MAD-S 1.6 cooled 6 melts of about 99 atoms (starting temperature 3800 to 4500 K) at 83 to 99 K/ps, with its pressure corrected to DFT's, to 45% of their starting temperature, and then to 300 K in a few ps. VASP, in r²SCAN+rVV10 without spin, then relaxed each glass's atoms and volume at 0 K. Springs kept the hot anions from pairing. So fast a quench leaves more disorder than a real glass has, and the composition may really crystallise or unmix.", "cell": "Number 3 of 6. One cell's values scatter about the glass's.", "atoms_in_the_cell": {"La": 22, "O": 55, "Pb": 22}, "structure": {"method": "A learned potential's quench, last relaxed in r²SCAN+rVV10 by our DFT code.", "cubic_cell_side_angstrom": 12.513, "positions_angstrom": {"La": [[8.07, 8.59, 10.33], [4.51, 9.29, 7.27], [8.99, 0.67, 4.48], [7.45, 10.43, 1.77], [7.38, 2.32, 1.62], [7.96, 4.61, 10.93], [10.88, 1.96, 10.71], [12.13, 5.79, 6.27], [7.18, 6.05, 7.1], [11.67, 5.76, 10.7], [6.13, 3.17, 4.88], [6.86, 1.4, 8.18], [6.14, 7.98, 4.28], [8.96, 7.12, 1.03], [12.02, 0.38, 6.51], [1.4, 3.18, 12.29], [11.55, 9.39, 12.07], [1.27, 3.22, 8.4], [5.81, 11.65, 4.83], [9.76, 11.69, 8.97], [8.94, 9.67, 5.96], [0.77, 6.4, 1.85]], "O": [[7.2, 6.28, 9.42], [0.61, 7.5, 11.86], [0.11, 3.51, 10.42], [2.96, 3.25, 10.55], [9.9, 4.29, 9.79], [5.7, 8.77, 9.54], [7.64, 8.16, 2.56], [1.63, 7.48, 6.57], [6.44, 9.67, 6.06], [12.06, 4.76, 0.36], [0.31, 5.78, 8.63], [7.15, 7.0, 11.94], [5.69, 1.27, 3.26], [1.3, 10.54, 11.64], [3.99, 3.8, 3.65], [11.91, 3.43, 7.0], [6.75, 5.44, 4.66], [4.49, 1.84, 8.3], [11.24, 7.6, 1.9], [2.11, 8.97, 9.29], [0.13, 1.14, 12.41], [9.58, 5.27, 6.43], [8.71, 4.75, 0.72], [8.27, 0.23, 1.97], [6.13, 3.25, 10.24], [12.45, 10.43, 7.24], [11.48, 0.78, 8.8], [8.12, 2.88, 3.67], [11.18, 0.89, 4.53], [3.81, 8.81, 5.01], [9.24, 9.32, 8.34], [5.03, 7.0, 6.77], [11.25, 8.13, 5.96], [12.4, 10.43, 1.54], [4.27, 11.54, 6.71], [9.68, 11.98, 6.65], [8.69, 1.48, 9.7], [8.17, 7.55, 5.48], [6.54, 3.73, 7.22], [7.12, 11.73, 9.46], [5.41, 10.05, 3.0], [2.33, 4.66, 1.3], [10.01, 7.55, 11.29], [9.85, 12.07, 11.49], [11.56, 10.32, 9.88], [2.1, 4.49, 6.5], [9.63, 2.2, 0.31], [9.59, 9.71, 1.04], [7.01, 10.24, 11.87], [8.04, 11.0, 4.19], [6.94, 1.02, 5.91], [2.96, 7.35, 2.45], [5.16, 2.85, 0.75], [1.61, 1.18, 7.24], [0.58, 5.45, 4.1]], "Pb": [[4.71, 4.04, 8.63], [2.46, 8.69, 11.51], [5.36, 6.84, 10.66], [7.78, 0.3, 11.42], [10.88, 9.53, 2.87], [3.19, 9.49, 3.01], [1.35, 11.95, 0.84], [2.26, 6.81, 8.6], [9.81, 3.34, 7.56], [10.45, 0.14, 1.12], [1.65, 3.54, 4.53], [4.25, 5.39, 1.94], [8.92, 5.77, 4.32], [3.87, 1.94, 2.33], [0.6, 9.23, 5.52], [3.25, 6.45, 5.31], [11.41, 8.59, 8.37], [1.09, 11.15, 9.31], [5.38, 10.77, 10.53], [4.59, 1.93, 11.2], [10.5, 3.76, 1.68], [3.57, 1.1, 6.43]]}}, "density": {"method": "The volume that VASP's r²SCAN+rVV10 gave after the learned potential's quench.", "known_error": "It was 4% from the measured density (root mean square) in 45 oxide glasses and dense films.", "g_per_cm3": 7.2}, "thermal_conductivity": {"method": "Calculated by the harmonic theory of Allen and Feldman, in r²SCAN+rVV10 without spin, by our plane-wave PAW DFT code. That relaxed the cell's atoms again at its volume, to 0.003 eV/Å, and found its force constants by perturbation theory, at 500 eV and Γ. They were interpolated to 4×4×4 wavevectors, with the long-ranged forces of the Born charges. A mode's diffusivity sums its couplings to the others by the heat flux, and we gave that sum's delta function a Gaussian's standard deviation of 0.66 meV, which is four spacings of the lower half of the modes. The modes have Bose–Einstein statistics, and the structure is frozen at every temperature. Anharmonicity, the long free paths of sound waves, any electrons' heat and a film's interfaces are left out.", "known_error": "It usually reads low, and it failed its check on films. For about 55 bulk oxide glasses at room temperature, it gave a median 0.8 of the measured value, and 0.65 to 1.1 for eight in ten. About a quarter of those were measured as diffusivities, which we multiplied by our own heat capacities. For 19 oxide and nitride films the median was 0.8 too, but that range was 0.5 to 1.6, and it predicted the changes between one laboratory's films no better than assuming none. In–Zn and In–Ga–Zn oxides read 0.45 to 0.75, and no oxide of Hf or Zr could be checked. Other temperatures are nearly unchecked, and the cold values can be much lower still, as Si₃N₄'s was at 100 K.", "at_300_k_w_per_m_k": 0.462, "along_x_y_and_z_at_300_k_w_per_m_k": [0.435, 0.473, 0.478], "by_temperature_w_per_m_k": {"100 K": 0.27, "150 K": 0.351, "200 K": 0.405, "250 K": 0.44, "300 K": 0.462, "400 K": 0.488, "500 K": 0.501, "600 K": 0.509}}, "dielectric_response": {"method": "Perturbation theory in r²SCAN+rVV10 by our DFT code, on a shifted 2×2×2 mesh, with the ions' part from the harmonic modes at Γ. One soft mode can dominate that part in a cell.", "known_error": "These weren't themselves checked against measurements. In 356 oxide cells both constants were a median 2% above those of a method in VASP, whose static constant erred by about 25% against measured oxides. That one was 1.6 to 1.8 times too high for five of nine films with much La or Zr, and only 0.4 to 0.6 of the four highest measured constants, those of Nb₂O₅, SrTa₂O₆, LaLuO₃ and a bismuth borate.", "electronic_dielectric_constant": 4.83, "static_dielectric_constant": 21.3, "mean_born_charges_e": {"La": 4.16, "O": -2.68, "Pb": 2.55}}, "run_times": ["r²SCAN+rVV10 relaxation, perturbation theory with a field and Allen–Feldman sums in our DFT code (99 atoms): 853 s on 16 vCPUs (AMD EPYC)."]}